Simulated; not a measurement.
{"formula": "Ca2MnReO6", "space_group": "P2_1/c", "property": "plasma frequency and Fermi velocity", "method": {"name": "r²SCAN+U (U = 1.7 eV on Mn)", "program": "The DFT code and BoltzTraP2 26.3.1", "known_error": "In our tests on 28 metals, its plasma frequencies missed the measured ones by 13% in the median and were mostly too high, most of all in the magnets Fe and FeSn, at 1.7 and 2.6 times the measured."}, "notes": ["BoltzTraP2 interpolated the bands from 650 irreducible k-points. The sums over the Fermi surface are at 300 K, without spin–orbit coupling. The plasma frequency is Drude's, unscreened. All electrons are taken to have one mean free path λ, which isn't calculated. Correlations that make electrons heavier are left out.", "These figures depend on the U, and this method can leave a real Mott insulator metallic.", "These are the figures of the magnetic order that is given, and can change much with that order.", "The remaining notes are on the crystal's structure and ground state.", "The magnetic orders were compared without spin–orbit coupling, which is strong on Re, and can change which is lowest.", "r²SCAN+U can choose the wrong magnetic order, or give one to a crystal that really has none."], "caution": "Some of these results are doubtful; see the notes after them.", "structure": {"cell": {"a": 5.428, "b": 5.632, "c": 9.424, "beta": 124.38}, "sites": [["Ca", "4e", 0.2318, 0.0595, 0.7444], ["Mn", "2a", 0, 0, 0], ["Re", "2d", 0.5, 0, 0.5], ["O", "4e", 0.1596, 0.1872, 0.4519], ["O", "4e", 0.2741, 0.7207, 0.4467], ["O", "4e", 0.3585, 0.0349, 0.2602]], "relaxed_in": "r²SCAN+U (U = 1.7 eV on Mn)", "starting_structure": "a calculated one from the Materials Project"}, "values": {"plasma_frequency_eV": 0.3, "rms_fermi_velocity_1e5_m_per_s": 0.91, "resistivity_times_mean_free_path_1e-16_ohm_m2": 552, "lowest_plasma_frequency_eV": 0.24, "highest_plasma_frequency_eV": 0.36, "resistivity_times_mean_free_path_along_best_axis_1e-16_ohm_m2": 424, "resistivity_times_mean_free_path_along_worst_axis_1e-16_ohm_m2": 793, "spin_polarisation_of_current_percent": -100}, "ground_state": {"method": "r²SCAN+U", "program": "dft", "energy_above_hull_meV_per_atom": 0, "magnetic_order": "ferrimagnetic", "kind_of_order_is_decided_in_this_method": false}, "notes_on_the_results": {"notes": ["The plasma frequency is 0.36 eV along b, 0.28 at 15° from a and 0.24 at 15° from the normal to the ab plane, with a root mean square of 0.30.", "The resistivity times λ is 424 × 10⁻¹⁶ Ω m² along b, 552 at 19° from a and 793 at 19° from the normal to the ab plane, with a harmonic mean of 552.", "The mean plasma frequency is 0.00 eV for the majority spin and 0.30 eV for the minority spin, which add in squares. In these sums the two spins have 0.00 and 0.05 states per eV and atom. With one relaxation time, the current's spin polarisation is 100%, in favour of the minority spin.", "In this method it has few carriers, whose number rests on a slight overlap of the bands, so these figures are only rough.", "The remaining notes are on the crystal's structure and ground state.", "The magnetic order is undecided, since the lowest states are too close to rank with confidence.", "The gap depends on the order: in r²SCAN+U and on the same k-points, another state, with opposed spins and no net moment, has a gap of 0.36 eV.", "The crystal comes out as a metal with its U, which suits insulators: a U favours moments, and an order of charges or orbitals that would open a gap can be missed."]}, "run_times": {"this_property": ["r²SCAN+U single point with band energies, 6 runs (20 atoms, 420 k-points, spin-polarised): from 50 s (bands at 95 k-points) to 73 s (bands at 248 k-points) on 16 vCPUs (AMD EPYC), summing to 6.3 min.", "BoltzTraP2, band interpolation and Boltzmann transport, 3 runs (20 atoms, 7 bands): from 2 s (95 irreducible k-points) to 4 s (650 irreducible k-points) on 4 vCPUs (AMD EPYC), summing to 8 s.", "Together these used 1.7 vCPU-hours."]}}